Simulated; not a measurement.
{"formula": "ScNbRh6", "space_group": "P-6m2", "property": "optical response and colour of a metal", "method": {"name": "r²SCAN", "program": "dft", "known_error": "In our tests on 21 metals, its reflectance near 633 nm missed the measured one by 4 percentage points in the median, but by 19 to 28 in copper, TiN and AuAl₂, and in an earlier test by 38 in VN."}, "notes": ["The spectrum is that of independent particles, without local fields or spin–orbit coupling. The free electrons' damping isn't calculated, but taken as 0.1 eV. The transitions between bands are smeared by 0.1 eV, and their lifetimes, which would smooth peaks and dips, are left out.", "A reflectance is a flat surface's at normal incidence, and the colour is that of its mirror reflection in daylight. They and ε are means over polarisations. The film is free-standing and has that mean ε, and the sunlight is AM1.5G. The sphere is far smaller than the wavelength, and a value for a range is a mean over photon energy. The dip is the lowest clear local minimum from 390 to 750 nm, and its place is only rough.", "The lowest plasmon is taken as the first energy at which ε₁ rises through zero with an ε₂ under 2, or under 5 if that zero is sharp. The strongest peak of energy loss can lie far higher. Over 8 eV ε₁ often grazes zero, so the plasmon can be many eV wide, and another zero could have counted. Its energy hasn't been tested against measurement."], "structure": {"cell": {"a": 5.546, "c": 4.401}, "sites": [["Sc", "1a", 0, 0, 0], ["Nb", "1d", "1/3", "2/3", 0.5], ["Rh", "3j", 0.5014, 0.4986, 0], ["Rh", "3k", 0.83, 0.17, 0.5]], "relaxed_in": "r²SCAN", "starting_structure": "a calculated one from the Alexandria database"}, "values": {"unscreened_plasma_energy_of_free_electrons_eV": 5.02, "least_unscreened_plasma_energy_over_polarisations_eV": 4.93, "polarisation_of_plasmon_and_onset": "none, as they are those of the mean ε", "lowest_plasmon_eV": 10.28, "interband_onset_eV": null, "reflectance_percent": {"450 nm": 64, "550 nm": 64, "633 nm": 59, "650 nm": 58}, "permittivity_at_633_nm": {"ε1": 10, "ε2": 34}, "dip_in_reflectance": {"wavelength_nm": 670, "reflectance_percent": 58}, "interband_ε2": {"0.5 eV": 66, "0.75 eV": 56, "1 eV": 39, "1.25 eV": 37, "1.5 eV": 33, "2 eV": 34, "3 eV": 27, "5 eV": 10}, "colour_CIELAB": {"L*": 83, "a*": -2, "b*": -2, "C*": 3}, "sunlight_absorbed_by_an_opaque_piece_percent": 36, "daylight_through_a_10_nm_film_percent": 10, "width_of_hyperbolic_range_eV": 0.0, "absorption_of_a_small_sphere_in_water_um2_per_um3": {"400 to 700 nm": 7.6, "700 to 1350 nm": 3.8}, "mean_interband_ε2_from_800_to_2500_nm": 45}, "ground_state": {"method": "r²SCAN", "program": "dft", "energy_above_hull_meV_per_atom": 30, "magnetic_order": "none"}, "notes_on_the_results": {"notes": ["The free electrons' plasma energy is 5.02 eV (4.9 across c and 5.2 along c). The mean ε₁ first rises through zero at 1.17 eV, but with an ε₂ of 39 that is too damped to count as a plasmon. The lowest zero that is sharp, or has little loss, is the plasmon at 10.28 eV.", "Up to 8 eV, the mean ε₂ of the transitions between bands has a local peak of 41 at 2.2 eV. It is already over 1 at 0.3 eV, the lowest energy that is looked at, so no onset is given. A clear window, in which it stays under 1 just above the plasmon, is looked for only where the plasmon lies under 5 eV.", "At 633 nm, depending on the polarisation, it reflects 58% across c and 60% along c, a contrast of 2 points.", "The absorption of a small sphere of it in water has no strong, clear peak between 0.5 and 5 eV, but rises to 42 μm² per μm³ by 5 eV. The sphere's plasmon needs ε₁ near −3.5 and a small ε₂.", "From 2.23 eV to 2.39 eV, ε₁ is negative for one polarisation and positive for another. But to count as hyperbolic it has to be larger in size than ε₂ in both, and no such range is 0.05 eV wide. Within that stretch it comes nearest at 2.31 eV, where ε is 2.2 + 40i across c and −2.1 + 38i along c.", "The remaining notes are on the crystal's structure and ground state.", "The crystal lies 30 meV per atom above another structure of this formula, one built by analogy with a form of ScRh₆Ir, in space group Fm-3m."]}, "run_times": {"this_property": ["r²SCAN single point with independent-particle optics (8 atoms, 640 k-points, 142 bands, k·p interpolation between the k-points): 2.7 min on 4 vCPUs (Intel Xeon)."]}}